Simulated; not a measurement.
{"formula": "CdP2", "space_group": "Pna2_1", "property": "point defect", "of": {"defect": "Ge on P's site", "site": ["P", "4a", 0.12, 0.4409, 0.3456]}, "method": {"name": "DD-RSH-CAM supercell at one k-point, with the atoms held where r²SCAN left them after a search in PBEsol, and corrected for its size", "program": "VASP 6.6.1, with our DFT code for the band gap and the permittivities, and pydefect 0.10.1 for the correction", "known_error": "Four deep acceptors' levels were 0.4 to 1.2 eV deeper than measured."}, "notes": ["Only the nearest neighbours are listed, so longer bonds may be left out.", "The remaining notes are on the crystal's structure and ground state.", "The gap in r²SCAN is typically 20 to 30% too narrow, by our tests."], "caution": "Some of these results are doubtful; see the notes after them.", "values": {"host_band_gap_eV": 2.16, "stable_charges": [1, 0, -1], "transition_levels": [{"charges": "+1/0", "above_valence_band_eV": 0.21, "below_conduction_band_eV": 1.95}, {"charges": "0/-1", "above_valence_band_eV": 0.78, "below_conduction_band_eV": 1.39}]}, "structure": {"cell": {"a": 9.931, "b": 5.434, "c": 5.202}, "sites": [["Cd", "4a", 0.1522, 0.1009, 0], ["P", "4a", 0.0065, 0.726, 0.1489], ["P", "4a", 0.12, 0.4409, 0.3456]], "relaxed_in": "r²SCAN", "starting_structure": "a measured one from the Crystallography Open Database"}, "ground_state": {"method": "r²SCAN", "program": "our DFT code", "energy_above_hull_meV_per_atom": 0, "magnetic_order": "none"}, "notes_on_the_results": {"notes": ["Charges from +1 to −1 were calculated, in a supercell of 48 atoms whose images lie 10.9 Å apart. There, at one mean-value k-point, away from Γ, VASP relaxed eight defect structures with PBEsol, and then, with r²SCAN, the best at each charge that the defect held. A relaxation stops, often at its first step in the second functional, once it is predicted to gain under 4 meV more in the first or 8 meV in the second, and that gain is counted. One that runs out of steps may have up to 50 meV left. The size correction (after Kumagai and Oba) uses a static permittivity of 10.4 to 11.0 by axis. Of two sites it is on the one that is lowest at a charge of −1, by 0.09 eV in PBEsol. Its other charges were started only there, and on another site its levels may differ.", "VASP then ran DD-RSH-CAM on three of the defect's structures and on the perfect cell, with the atoms held. Those are the states that were stable in r²SCAN or might become so, and the hybrid hasn't tested any other charge. The valence-band top is the perfect cell's highest level, moved by r²SCAN's step from its k-point to the true top, and the gap of 2.2 eV is DD-RSH-CAM's by our DFT code. DD-RSH-CAM's share of exact exchange falls from 100% at short range to 11% at long range, which is the inverse of the crystal's electronic permittivity, and is half way between at 0.4 Å.", "As the Fermi level rises through the gap, the defect's charge goes from +1 to 0, then −1. (+1/0) lies 0.21 eV above the valence-band top and 1.95 eV below the conduction-band bottom. (0/−1) lies 0.78 eV above the valence-band top and 1.39 eV below the conduction-band bottom.", "Counting from the valence-band top, the study from r²SCAN's energies, in HSE06's gap of 2.1 eV, has (+1/0) at 0.09 eV; (0/−1) at 0.72 eV. That puts (+1/0) 2.03 eV and (0/−1) 1.39 eV below HSE06's conduction-band bottom.", "At a charge of −1, it has 2 P at 2.33 Å and 2 Cd at 2.54 to 2.57 Å, where P had 2 P at 2.17 to 2.21 Å and 2 Cd at 2.55 to 2.60 Å. At a charge of 0, with one unpaired electron and 42% of the atoms' spin on one Ge, it has 2 P at 2.32 Å and 2 Cd at 2.65 Å, where P had 2 P at 2.17 to 2.21 Å and 2 Cd at 2.55 to 2.60 Å. At a charge of +1, it has 2 P at 2.27 Å and 1 Cd at 2.62 Å, where P had 2 P at 2.17 to 2.21 Å and 2 Cd at 2.55 to 2.60 Å, and lies 0.7 Å off the site.", "Another form of this crystal is 1 meV per atom lower, so this one may be unstable to a distortion that this supercell can't hold."]}, "run_times": {"this_property": ["Our DFT code, r²SCAN DFPT permittivity and Born charges with their ground state (12 atoms, 75 k-points, 75-point k-mesh for the density and further k-points of its own for the field's response): 22 s on 16 vCPUs (AMD EPYC).", "Our DFT code, RPA@r²SCAN dielectric matrix at one q-point with its ground state (12 atoms, 2 k-points, 1,171 empty bands, 150 eV screening cutoff): 24 s on 16 vCPUs (AMD EPYC).", "Our DFT code, DD-RSH-CAM single point (12 atoms, 54 k-points): 81 s on 16 vCPUs (AMD EPYC).", "Our DFT code, DD-RSH-CAM's screened stand-in single point with band energies (12 atoms, 54 k-points, bands at 8 k-points): 2.2 min on 16 vCPUs (AMD EPYC).", "Our DFT code, r²SCAN single point (12 atoms, 36 k-points): 11 s on 4 vCPUs (AMD EPYC).", "Our DFT code, HSE06 single point with band energies (12 atoms, 54 k-points, bands at 8 k-points): 2.1 min on 16 vCPUs (AMD EPYC).", "Our DFT code, r²SCAN single point with band energies (12 atoms, 64 k-points, bands at 4 k-points): 14 s on 4 vCPUs (AMD EPYC).", "Our DFT code, r²SCAN DFPT Γ-point phonons, permittivity and Born charges with their ground state (12 atoms, 75 k-points, 75-point k-mesh for the density and further k-points of its own for the field's response): 48 s on 16 vCPUs (AMD EPYC).", "pydefect, finite-size charge corrections, 9 runs: 2 s each on 4 vCPUs (AMD EPYC), summing to 18 s.", "Its runs, timed or not, include those on the perfect crystal, and the semilocal search for the defect's structures."]}}